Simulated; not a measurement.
{"formula": "Fe2VAl", "space_group": "Fm-3m", "property": "effective masses", "method": {"name": "r²SCAN without spin–orbit coupling or phonons, as the bare bands' conductivity masses, averaged over each edge's carriers at 300 K", "program": "The DFT code and BoltzTraP2 26.3.1", "known_error": "We have no test on the edges of a gap that may lie between d levels, whose masses depend strongly on the functional."}, "notes": ["The distance to the next band is the least at one k-point, among the states within 0.1 eV of the edge.", "Spin–orbit coupling splits a degenerate valence top, and in our tests on nine cubic crystals made the holes' density-of-states mass 1.8 times lighter.", "The remaining notes are on the crystal's structure and ground state.", "In an intermetallic compound, boride, carbide or silicide of a transition metal, the gap in r²SCAN can be too wide as well as too narrow."], "caution": "Some of these results are doubtful; see the notes after them.", "structure": {"cell": {"a": 5.657}, "sites": [["Fe", "8c", 0.25, 0.25, 0.25], ["V", "4a", 0, 0, 0], ["Al", "4b", 0.5, 0.5, 0.5]], "relaxed_in": "r²SCAN", "starting_structure": "a calculated one from the Materials Project"}, "values": {"electron_mass_mₑ": 0.42, "electron_density_of_states_mass_mₑ": 0.86, "effective_density_of_conduction_states_at_300_K_per_cm3": 2e+19, "conduction_bottom_at": "X", "distance_to_the_next_conduction_band_eV": 0.49, "hole_mass_mₑ": 1.0, "hole_density_of_states_mass_mₑ": 1.9, "effective_density_of_valence_states_at_300_K_per_cm3": 6.8e+19, "valence_top_at": "Γ", "distance_to_the_next_valence_band_eV": 0.0}, "ground_state": {"method": "r²SCAN", "program": "dft", "energy_above_hull_meV_per_atom": 0, "magnetic_order": "none"}, "notes_on_the_results": {"notes": ["Three bands meet at the valence top.", "The gap of these bands, 0.17 eV, is well under HSE06's with spin–orbit coupling, 1.11, but HSE06 can overstate the gaps of such compounds, so either may be the nearer."]}, "run_times": {"this_property": ["r²SCAN single point with band energies, 6 runs (4 atoms, 8×8×8 k-mesh): from 3 s (bands at 47 k-points) to 11 s (bands at 320 k-points) on 4 vCPUs, summing to 35 s.", "BoltzTraP2, band interpolation and Boltzmann transport (4 atoms, 4 bands, 199 irreducible k-points): 17 s on 4 vCPUs (AMD EPYC).", "Together these used 3.5 vCPU-minutes."]}}